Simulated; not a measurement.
{"formula": "Ti2VMo5", "space_group": "I4/mmm", "property": "relaxed structure and formation energy", "method": {"name": "r²SCAN", "program": "dft", "known_error": "On alloys and other crystals with few anions or none in our tests, it missed measured formation enthalpies by 0.05 eV per atom and volumes by 1.5% on average. Its competing phases and elements may have used any of our builds. Put on one zero, their energies agreed within 0.13 meV per atom in nine of ten, but about one magnetic run in fifty ended in another state."}, "notes": ["A learned potential took the relaxation's first steps, and DFT finished it. No distortion of lower symmetry was looked for, except any that an order of spins or orbitals brings, so the crystal may be unstable against one.", "The hull is built from a list of measured and predicted phases of these elements, in the same method. Most of those were relaxed by a learned potential and then loosely by DFT, which in a few left the potential's cell as it was.", "In our tests the cohesive energies of 22 transition metals missed by 0.4 eV per atom on average, and a compound carries its elements' errors in proportion.", "The states at the Fermi level are averaged over about 0.1 eV.", "A label such as Mo1 counts that element's sites, in the structure's order.", "The formation energy is relative to ω-Ti (lower in r²SCAN than its usual form), bcc V and bcc Mo.", "Our list of phases has no other structure of this formula, so none was compared."], "values": {"formation_energy_eV_per_atom": -0.074, "energy_above_hull_meV_per_atom": 69, "cohesive_energy_eV_per_atom": 5.35, "band_gap_eV": 0.0, "states_at_fermi_level_per_eV_per_atom": 1.09, "unenhanced_sommerfeld_coefficient_mJ_per_K2_per_mol_of_atoms": 2.57, "density_g_per_cm3": 8.52, "volume_Å3_per_atom": 15.25, "magnetic_order": "none", "dimensions_of_bonding": 3, "is_polar": false, "nearest_neighbours_Å": {"Mo–Mo": 2.71, "Ti–Mo": 2.71, "V–Mo": 2.71}, "neighbours": {"Ti": "10 Mo (8 at 2.71 and 2 at 3.13 Å), 2 Ti at 3.12 Å and 2 V at 3.13 Å", "V": "10 Mo (8 at 2.71 and 2 at 3.12 Å) and 4 Ti at 3.13 Å", "Mo1": "8 Mo at 2.71 Å, 2 V at 3.12 Å and 4 Ti at 3.13 Å", "Mo2": "2 V at 2.71 Å, 4 Ti at 2.71 Å and 8 Mo (2 at 2.71, 2 at 3.12 and 4 at 3.13 Å)"}, "lowest_mixture_of_other_formulas": [{"formula": "TiMo2", "space_group": "I4/mmm", "share_of_atoms": 0.75, "formation_energy_eV_per_atom": -0.147, "structure_is_from": "OQMD"}, {"formula": "VMo", "space_group": "Pm-3m", "share_of_atoms": 0.25, "formation_energy_eV_per_atom": -0.13, "structure_is_from": "OQMD"}], "energy_above_that_mixture_meV_per_atom": 69}, "structure": {"cell": {"a": 6.252, "c": 6.244}, "sites": [["Ti", "4c", 0, 0.5, 0], ["V", "2a", 0, 0, 0], ["Mo", "2b", 0, 0, 0.5], ["Mo", "8f", 0.25, 0.25, 0.25]], "relaxed_in": "r²SCAN", "before_relaxation": {"source": "a calculated one from the Alexandria database", "space_group": "I4/mmm", "cell": {"a": 6.295, "c": 6.25}, "sites": [["Ti", "4c", 0, 0.5, 0], ["V", "2a", 0, 0, 0], ["Mo", "2b", 0, 0, 0.5], ["Mo", "8f", 0.25, 0.25, 0.25]]}}, "notes_on_the_results": {"notes": ["No lower state came from starting with parallel or opposed spins."]}, "run_times": {"relaxation_and_ground_state": ["The learned potential PET-OMat, first guess at the structure, which DFT may not use (8 atoms): 17 s on 4 vCPUs (AMD EPYC).", "r²SCAN single point, 18 runs: from 6 s (8 atoms, 256 k-points, light settings) to 30 s (16 atoms, 128 k-points, spin-polarised, light settings) on 4 vCPUs, summing to 3.9 min.", "r²SCAN single point, 2 runs (16 atoms, 128 k-points, spin-polarised, light settings): 16 to 23 s each on 16 vCPUs.", "r²SCAN relaxation (8 atoms, 7×7×7 k-mesh, 5 steps): 12 s on 4 vCPUs (AMD EPYC).", "r²SCAN relaxation (8 atoms, 9×9×9 k-mesh, 4 steps): 6 s on 16 vCPUs (AMD EPYC).", "r²SCAN single point with band energies (8 atoms, 8×8×8 k-mesh, bands at 163 k-points): 20 s on 4 vCPUs (Intel Xeon).", "Together these used 31 vCPU-minutes."]}}